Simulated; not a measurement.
{"material": "amorphous Hf₅₀La₃₄Al₁₆ oxynitride with 21% N", "nominal_atomic_percent": {"Al": 6.19, "Hf": 19.35, "La": 13.16, "N": 12.87, "O": 48.42}, "how_its_cells_were_made": "The learned potential PET-MAD-S 1.6 cooled 6 melts of about 100 atoms (starting temperature 4400 to 4500 K) at 96 to 99 K/ps, with its pressure corrected to DFT's, to 45% of their starting temperature, and then to 300 K in a few ps. VASP, in r²SCAN+rVV10 without spin, then relaxed each glass's atoms and volume at 0 K. Springs kept the hot anions from pairing. So fast a quench leaves more disorder than a real glass has, and the composition may really crystallise or unmix.", "cell": "Number 2 of 6. One cell's values scatter about the glass's.", "atoms_in_the_cell": {"Al": 6, "Hf": 19, "La": 13, "N": 13, "O": 47}, "structure": {"method": "A learned potential's quench, last relaxed in r²SCAN+rVV10 by our DFT code.", "cubic_cell_side_angstrom": 11.187, "positions_angstrom": {"Al": [[6.03, 3.24, 3.2], [1.81, 7.6, 8.01], [4.08, 8.77, 5.45], [5.73, 0.11, 3.69], [3.05, 5.11, 7.64], [5.88, 4.88, 5.85]], "Hf": [[3.44, 2.84, 4.63], [9.14, 7.76, 9.07], [0.02, 9.46, 1.48], [2.24, 2.5, 10.12], [7.13, 2.0, 10.79], [2.64, 5.94, 4.81], [5.86, 6.3, 3.19], [4.39, 1.51, 1.0], [5.48, 4.72, 0.35], [0.58, 8.83, 4.48], [2.92, 7.38, 10.77], [0.3, 6.12, 2.65], [6.28, 10.03, 7.47], [2.68, 4.34, 1.64], [3.89, 10.59, 9.68], [0.57, 9.51, 9.69], [9.57, 10.53, 6.84], [8.69, 1.08, 2.28], [9.02, 4.11, 2.25]], "La": [[10.2, 1.2, 9.87], [5.84, 7.03, 8.61], [6.48, 9.66, 0.32], [9.21, 6.67, 5.49], [8.6, 7.14, 1.12], [8.5, 4.3, 8.39], [0.06, 3.47, 5.16], [8.0, 1.99, 5.53], [2.08, 0.31, 6.7], [4.98, 2.44, 8.16], [0.29, 5.15, 10.47], [1.03, 1.27, 2.39], [3.53, 9.22, 2.42]], "N": [[2.54, 8.99, 9.01], [11.04, 10.79, 8.28], [1.81, 4.53, 3.49], [1.43, 10.02, 2.88], [0.9, 6.87, 4.62], [10.17, 9.04, 5.67], [1.84, 6.11, 0.94], [10.5, 7.97, 2.66], [4.97, 4.4, 4.31], [7.16, 5.21, 1.98], [10.16, 5.42, 1.22], [3.87, 3.42, 0.04], [5.45, 0.83, 10.45]], "O": [[4.04, 7.42, 4.22], [2.44, 4.3, 6.07], [2.69, 6.74, 6.77], [7.73, 2.91, 3.45], [4.4, 5.51, 1.94], [8.09, 1.91, 9.04], [2.37, 9.32, 5.68], [1.67, 1.7, 4.73], [4.77, 10.1, 4.52], [9.75, 4.55, 6.54], [10.06, 1.2, 6.05], [2.68, 0.94, 8.88], [2.8, 0.7, 0.17], [9.98, 5.08, 3.84], [1.25, 3.15, 0.67], [8.03, 6.63, 7.68], [1.5, 8.67, 0.31], [0.06, 7.76, 8.47], [4.83, 5.24, 7.28], [10.19, 2.42, 3.07], [8.25, 9.41, 8.11], [9.43, 5.89, 9.8], [6.36, 7.99, 2.19], [3.81, 1.92, 6.31], [0.36, 2.98, 9.37], [7.5, 7.73, 10.29], [7.97, 0.31, 0.5], [7.47, 0.18, 3.55], [6.05, 2.75, 1.43], [10.05, 8.69, 10.74], [4.7, 11.16, 7.78], [4.12, 9.08, 0.15], [6.78, 3.61, 6.73], [8.82, 2.66, 0.76], [3.03, 3.66, 8.66], [5.65, 9.38, 9.29], [6.87, 6.14, 5.01], [2.27, 6.22, 9.14], [6.58, 3.93, 10.01], [0.27, 10.98, 11.1], [4.75, 6.34, 10.54], [5.08, 11.03, 2.04], [3.28, 2.35, 2.57], [5.33, 8.49, 6.67], [10.16, 11.05, 2.23], [7.51, 0.01, 6.43], [5.35, 1.79, 4.08]]}}, "density": {"method": "The volume that VASP's r²SCAN+rVV10 gave after the learned potential's quench.", "known_error": "It was 4% from the measured density (root mean square) in 45 oxide glasses and dense films.", "g_per_cm3": 7.46}, "thermal_conductivity": {"method": "Calculated by the harmonic theory of Allen and Feldman, in r²SCAN+rVV10 without spin, by our plane-wave PAW DFT code. That relaxed the cell's atoms again at its volume, to 0.003 eV/Å, and found its force constants by perturbation theory, at 500 eV and Γ. They were interpolated to 4×4×4 wavevectors, with the long-ranged forces of the Born charges. A mode's diffusivity sums its couplings to the others by the heat flux, and we gave that sum's delta function a Gaussian's standard deviation of 1.1 meV, which is four spacings of the lower half of the modes. The modes have Bose–Einstein statistics, and the structure is frozen at every temperature. Anharmonicity, the long free paths of sound waves, any electrons' heat and a film's interfaces are left out.", "known_error": "It usually reads low, and it failed its check on films. For about 55 bulk oxide glasses at room temperature, it gave a median 0.8 of the measured value, and 0.65 to 1.1 for eight in ten. About a quarter of those were measured as diffusivities, which we multiplied by our own heat capacities. For 19 oxide and nitride films the median was 0.8 too, but that range was 0.5 to 1.6, and it predicted the changes between one laboratory's films no better than assuming none. In–Zn and In–Ga–Zn oxides read 0.45 to 0.75, and no oxide of Hf or Zr could be checked. Other temperatures are nearly unchecked, and the cold values can be much lower still, as Si₃N₄'s was at 100 K.", "at_300_k_w_per_m_k": 0.74, "along_x_y_and_z_at_300_k_w_per_m_k": [0.751, 0.771, 0.7], "by_temperature_w_per_m_k": {"100 K": 0.38, "150 K": 0.516, "200 K": 0.617, "250 K": 0.689, "300 K": 0.74, "400 K": 0.804, "500 K": 0.839, "600 K": 0.859}}, "dielectric_response": {"method": "Perturbation theory in r²SCAN+rVV10 by our DFT code, on a shifted 2×2×2 mesh, with the ions' part from the harmonic modes at Γ. One soft mode can dominate that part in a cell.", "known_error": "These weren't themselves checked against measurements. In 356 oxide cells both constants were a median 2% above those of a method in VASP, whose static constant erred by about 25% against measured oxides. That one was 1.6 to 1.8 times too high for five of nine films with much La or Zr, and only 0.4 to 0.6 of the four highest measured constants, those of Nb₂O₅, SrTa₂O₆, LaLuO₃ and a bismuth borate.", "electronic_dielectric_constant": 4.63, "static_dielectric_constant": 25.2, "mean_born_charges_e": {"Al": 2.93, "Hf": 4.58, "La": 4.21, "N": -3.1, "O": -2.53}}, "run_times": ["r²SCAN+rVV10 relaxation, perturbation theory with a field and Allen–Feldman sums in our DFT code (98 atoms): 783 s on 16 vCPUs (AMD EPYC)."]}